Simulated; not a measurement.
{"formula": "PdSnSe4", "space_group": "P2/m", "property": "electric field gradients and quadrupole couplings", "method": {"name": "r²SCAN+rVV10", "program": "dft", "known_error": "In our tests on 74 crystals, 83 quadrupole couplings of various elements lay typically 10% from the measured ones, and within 25% four times in five, though small ones can be far off."}, "notes": ["The gradients are for atoms at rest. Vzz is the tensor's principal value of largest size. A site's number counts its element's sites in the structure's order.", "Spin–orbit coupling is left out, which can move the gradients at and beside Sn. In our tests it moved some heavy elements' by next to nothing, and Bi's in Bi₂Se₃ by over half."], "caution": "Some of these results are doubtful; see the notes after them.", "structure": {"cell": {"a": 5.611, "b": 3.795, "c": 6.514, "beta": 91.38}, "sites": [["Pd", "1a", 0, 0, 0], ["Sn", "1f", 0, 0.5, 0.5], ["Se", "2m", 0.2702, 0, 0.3214], ["Se", "2n", 0.2434, 0.5, 0.857]], "relaxed_in": "r²SCAN+rVV10", "starting_structure": "a calculated one from the Alexandria database"}, "values": {"sites": {"Pd": {"Vzz_1e21_V_per_m2": null}, "Sn": {"Vzz_1e21_V_per_m2": -4.5, "asymmetry": 0.34}, "Se1": {"Vzz_1e21_V_per_m2": 13.2, "asymmetry": 0.17, "Vzz_axis": "towards a neighbouring Pd"}, "Se2": {"Vzz_1e21_V_per_m2": -10.8, "asymmetry": 0.46, "Vzz_axis": "at 75° to its shortest bond (to Pd)"}}}, "ground_state": {"method": "r²SCAN+rVV10", "program": "dft", "energy_above_hull_meV_per_atom": 7, "magnetic_order": "none"}, "notes_on_the_results": {"notes": ["In 10²¹ V/m², Vzz comes out as +1.23 (asymmetry 0.64) at Pd. That isn't given as a value, since it's what is left of large parts that cancel, on which our codes have disagreed.", "By Löwdin's projections, Se1's p orbital along the axis of Vzz holds 1.41 electrons, and the two across it 1.50 each on average; Se2's p orbital along the axis of Vzz holds 1.49 electrons, and the two across it 1.41 each on average. These counts move charge from anions to cations, so they compare only between sites with like neighbours, and to about 0.03 electron. In our tests an imbalance of under 0.2 electron followed the gradient poorly.", "At Sn, a coarser mesh of k-points may change the gradient by up to a quarter, or by 0.04 × 10²¹ V/m² where it is small.", "The remaining notes are on the crystal's structure and ground state.", "The crystal lies 7 meV per atom above another structure of this formula, one from OQMD in space group C2/m."]}, "run_times": {"this_property": ["r²SCAN+rVV10 single point with electric field gradients, 2 runs (6 atoms): 14 s (1,344 k-points) and 27 s (2,880 k-points) on 16 vCPUs (AMD EPYC).", "r²SCAN+rVV10 single point (6 atoms, 648 k-points): 12 s on 16 vCPUs (AMD EPYC).", "Together these used 14 vCPU-minutes."]}}